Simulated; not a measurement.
{"formula": "LaCu0.875Al0.125O3", "space_group": "R-3c", "property": "random alloy", "of": {"alloy": "LaCu1-xAlxO3", "x": 0.125}, "method": {"name": "r²SCAN on a special quasirandom cell of 80 atoms, at 0 K and without the entropy of mixing; the gap is HSE06's without spin–orbit coupling, from that cell's highest filled level to its lowest empty one", "program": "The DFT code, and icet 4.0 for the arrangement", "known_error": "In our tests on nine magnetic oxides of copper, HSE06's gap was always wider than the measured one, by 1.4 eV on average."}, "notes": ["The gap is that of one small arrangement, whose outermost levels may lie on a few atoms, so it can differ in a larger cell.", "In our tests two codes' mixing energies differed by up to 1.3 meV per atom, which here would be 0.06 eV in the interaction parameter.", "Without a U, r²SCAN's gap in a compound with moments on an open d shell can be several times too narrow, or missing.", "HSE06 can hold up the moments of an open d shell, and open a false gap in a compound that is really a metal, or make a real gap far too wide.", "r²SCAN can choose the wrong magnetic order for an end member, or give one to a crystal that really has none.", "The cell holds only 2 Al atoms, so it is a rough stand-in for a random alloy.", "The distances are means over each shared site's 6 nearest atoms.", "The formation energy is relative to double hcp La, fcc Cu, fcc Al and O₂ molecules."], "structure": {"cell": {"a": 5.481, "c": 13.178}, "sites": [["La", "6a", 0, 0, 0.25], [{"Cu": 0.875, "Al": 0.125}, "6b", 0, 0, 0], ["O", "18e", 0.4486, 0, 0.25]], "relaxed_in": "r²SCAN", "starting_structure": "one between the relaxed LaCuO3 and LaAlO3, both begun in the structure of LaCuO3, which is a measured one from the Crystallography Open Database"}, "values": {"band_gap_eV": 1.71, "mixing_energy_meV_per_atom": 9.7, "interaction_parameter_eV_per_shared_site": 0.444, "formation_energy_eV_per_atom": -2.426, "net_spin_moment_μB_per_atom": 0.0, "mean_sizes_of_spin_moments_in_atomic_spheres_μB": {"Cu": 0.74}, "density_g_per_cm3": 7.15, "volume_Å3_per_atom": 11.43, "volume_above_vegards_law_percent": 0.1, "mean_nearest_neighbour_distances_Å": {"Cu–O": 1.95, "Al–O": 1.91}}, "ground_state": {"method": "r²SCAN", "program": "dft", "energy_above_hull_meV_per_atom": 10}, "notes_on_the_results": {"notes": ["The cell's spins were started in the antiferromagnetic order that was found for LaCuO3. No other start was tried, so a lower state may exist, and a real alloy's spins may be disordered. The mixing energy is taken from each end member's own lowest state, which for LaAlO3 has no moments.", "The structure is the supercell's average, in LaCuO3's symmetry, and the atoms lie up to 0.07 Å from its sites. A learned potential took the relaxation's first steps, and DFT finished it."]}, "run_times": {"this_property": ["r²SCAN single point, 9 runs: from 8 s (10 atoms, 108 k-points, spin-polarised) to 42 s (20 atoms, 108 k-points, spin-polarised, light settings) on 4 vCPUs (AMD EPYC), summing to 2.2 min.", "r²SCAN single point, 3 runs (20 atoms, 108 k-points, spin-polarised, light settings): 10 to 15 s each on 16 vCPUs (AMD EPYC), summing to 36 s.", "r²SCAN relaxation, 4 runs (10 atoms): from 6 s (196 k-points, spin-polarised, 5 steps) to 10 s (7×7×7 k-mesh, spin-polarised, 5 steps) on 16 vCPUs (AMD EPYC), summing to 30 s.", "r²SCAN single point with band energies, 2 runs (10 atoms, 7×7×7 k-mesh, spin-polarised): 7 s (bands at 25 k-points) and 9 s (bands at 177 k-points) on 16 vCPUs (AMD EPYC).", "The learned potential PET-MAD, first guess at the structure, which DFT may not use (10 atoms): 9 s on 4 vCPUs (AMD EPYC).", "r²SCAN single point, 3 runs (10 atoms): from 4 s (108 k-points, spin-polarised) to 13 s (7×7×7 k-mesh) on 4 vCPUs (Intel Xeon), summing to 21 s.", "r²SCAN single point (80 atoms, 48 k-points, spin-polarised): 7.9 min on 16 vCPUs (Intel Xeon).", "r²SCAN relaxation, 2 runs (10 atoms): 17 s (4×4×4 k-mesh, 5 steps) and 21 s (108 k-points, 7 steps) on 4 vCPUs (Intel Xeon).", "r²SCAN relaxation (80 atoms, 3×3×3 k-mesh, spin-polarised, 5 steps): 6.2 min on 16 vCPUs (Intel Xeon).", "r²SCAN single point with band energies, 2 runs (10 atoms, 108 k-points): 10 s (bands at 8 k-points) and 17 s (bands at 66 k-points) on 4 vCPUs (Intel Xeon).", "r²SCAN single point with band energies, 2 runs (80 atoms, 48 k-points, spin-polarised): 6.3 min (bands at 7 k-points) and 21 min (bands at 119 k-points) on 16 vCPUs (Intel Xeon).", "The learned potential PET-OMat, relaxations of the shaken end members, with the choice of their supercell (80 atoms): 74 s on 4 vCPUs (AMD EPYC).", "icet and the learned potential PET-OMat, search for a special quasirandom structure, and its relaxation to start DFT from (80 atoms): 1.9 min on 4 vCPUs (AMD EPYC).", "HSE06 single point (80 atoms, 8 k-points, spin-polarised): 3.3 min on 32 vCPUs (Intel Xeon).", "Together these used 14 vCPU-hours.", "Its runs, timed or not, include those on its pure end members."]}}